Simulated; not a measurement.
{"series": "A film of a wurtzite-type crystal (0001), 6 cation planes thick, at the polar bulk's lattice, between Al(111) electrodes", "what_changes": "the film", "about": "These values are gathered from the members' own records, and the series may have further members that aren't given here. A pair of members is compared in the methods that have both. The methods disagree on it if two put it in opposite orders, each by more than any stated margin, and it's otherwise too close to tell if one is within that margin. Signs are counted likewise. A percentage is null where the mean size is within the margin. Agreement between methods doesn't show that they're right.", "quantities": [{"quantity": "the electron barrier at the top electrode, with the polarisation pointing towards it, with HSE06's band edges, in eV", "methods_and_checks": ["Each is a shorted, periodic stack at 0 K, relaxed in r²SCAN+rVV10 in VASP from one domain, with interfaces that the learned potential PET-MAD proposed. The other methods are single points on that structure. The electrodes are strained onto the film, by amounts and in cells that can differ between members. An alloy is one ordered arrangement. A stack with an electrode of pure Fe, Co or Ni has collinear spin, and any other has no spin, even if it's magnetic. A barrier is the distance from the Fermi level to the film's band edge, extrapolated to its outermost cations along the straight line of the electrostatic potential at its middle's atoms, whose slope is the field. In a polar (001) fluorite that line is fitted with a tail from each face, which falls to 31% a plane, so its field is the one that the middle would have without the faces' distortions. The values with HSE06's edges are r²SCAN+rVV10's, moved by HSE06's shift of the edge in the film's bulk, so for one bulk their changes are r²SCAN+rVV10's own. These ideal interfaces miss our marks against measured ones, which are rough, oxidised and full of defects. Our 52 barriers with HSE06's edges are a mean of 0.6 eV (28%) off, counting three that we couldn't calculate as wholly wrong, and their changes between electrodes 0.47 eV (94%), with 71% of signs right. In GaN the Fermi level always came out too near the valence band, by up to 1.2 eV. In our own tests, HSE06 in the whole stack differed from its edges alone by a mean of 0.15 eV, and by up to 0.7 (25%). An electrode twice as thick moved two stacks' barriers by up to 0.07 eV (3%), and Quantum ESPRESSO matched VASP's PBEsol barriers to a mean of 0.01 eV (under 1%). Faces of nearly the same energy can have very different barriers, and the search can miss a lower one. Between HfO₂, Hf₀.₅Zr₀.₅O₂ and ZrO₂ on one electrode, beyond the usual shift between those films, 30% of the barriers differed by over 0.25 eV (14% of their mean), and the worst by 2.5 eV, which can reverse the change on switching. So such a difference may come from the face that was found, and not from the film or electrode."], "members": [{"member": "AlN", "note": "Its cell has 58 Å², with an electrode strained by up to 3%. It has doubts on a distorted electrode.", "HSE06's edges on r²SCAN+rVV10's line-up": 2.45}, {"member": "Al₀.₆₇Sc₀.₃₃N", "note": "Its cell has 28 Å², with an electrode strained by up to 1%. It has doubts on a distorted electrode and its thinness.", "HSE06's edges on r²SCAN+rVV10's line-up": 1.46}]}, {"quantity": "the electron barrier at the top electrode, with the polarisation pointing towards it, in eV", "methods_and_checks": ["Each is a shorted, periodic stack at 0 K, relaxed in r²SCAN+rVV10 in VASP from one domain, with interfaces that the learned potential PET-MAD proposed. The other methods are single points on that structure. The electrodes are strained onto the film, by amounts and in cells that can differ between members. An alloy is one ordered arrangement. A stack with an electrode of pure Fe, Co or Ni has collinear spin, and any other has no spin, even if it's magnetic. A barrier is the distance from the Fermi level to the film's band edge, extrapolated to its outermost cations along the straight line of the electrostatic potential at its middle's atoms, whose slope is the field. In a polar (001) fluorite that line is fitted with a tail from each face, which falls to 31% a plane, so its field is the one that the middle would have without the faces' distortions. These ideal interfaces miss our marks against measured ones, which are rough, oxidised and full of defects. Our 52 barriers with HSE06's edges are a mean of 0.6 eV (28%) off, counting three that we couldn't calculate as wholly wrong, and their changes between electrodes 0.47 eV (94%), with 71% of signs right. In GaN the Fermi level always came out too near the valence band, by up to 1.2 eV. In our own tests, HSE06 in the whole stack differed from its edges alone by a mean of 0.15 eV, and by up to 0.7 (25%). An electrode twice as thick moved two stacks' barriers by up to 0.07 eV (3%), and Quantum ESPRESSO matched VASP's PBEsol barriers to a mean of 0.01 eV (under 1%). Faces of nearly the same energy can have very different barriers, and the search can miss a lower one. Between HfO₂, Hf₀.₅Zr₀.₅O₂ and ZrO₂ on one electrode, beyond the usual shift between those films, 30% of the barriers differed by over 0.25 eV (14% of their mean), and the worst by 2.5 eV, which can reverse the change on switching. So such a difference may come from the face that was found, and not from the film or electrode."], "members": [{"member": "AlN", "note": "Its cell has 58 Å², with an electrode strained by up to 3%. It has doubts on a distorted electrode.", "r²SCAN+rVV10": 2.36, "PBEsol": 1.91, "LDA": 1.98, "RPBE": 2.01, "TASK": 3.15}, {"member": "Al₀.₆₇Sc₀.₃₃N", "note": "Its cell has 28 Å², with an electrode strained by up to 1%. It has doubts on a distorted electrode and its thinness.", "r²SCAN+rVV10": 1.13, "PBEsol": 0.86, "LDA": 0.79, "RPBE": 0.98, "TASK": 1.48}], "agreement": {"margin": 0.05, "all methods": {"on_each_member's_sign": {"agree": 2, "disagree": 0}, "on_each_pair's_order": {"agree": 1, "disagree": 0}}, "PBEsol against r²SCAN+rVV10": {"on_each_member's_sign": {"agree": 2, "disagree": 0}, "on_each_pair's_order": {"agree": 1, "disagree": 0}, "mean_difference": -0.36, "mean_absolute_difference_as_percent_of_the_mean_size": 20.6, "mean_absolute_difference_in_changes_between_members_as_percent_of_their_mean_size": 14.6}, "LDA against r²SCAN+rVV10": {"on_each_member's_sign": {"agree": 2, "disagree": 0}, "on_each_pair's_order": {"agree": 1, "disagree": 0}, "mean_difference": -0.36, "mean_absolute_difference_as_percent_of_the_mean_size": 20.6, "mean_absolute_difference_in_changes_between_members_as_percent_of_their_mean_size": 3.3}, "RPBE against r²SCAN+rVV10": {"on_each_member's_sign": {"agree": 2, "disagree": 0}, "on_each_pair's_order": {"agree": 1, "disagree": 0}, "mean_difference": -0.25, "mean_absolute_difference_as_percent_of_the_mean_size": 14.3, "mean_absolute_difference_in_changes_between_members_as_percent_of_their_mean_size": 16.3}, "TASK against r²SCAN+rVV10": {"on_each_member's_sign": {"agree": 2, "disagree": 0}, "on_each_pair's_order": {"agree": 1, "disagree": 0}, "mean_difference": 0.57, "mean_absolute_difference_as_percent_of_the_mean_size": 32.7, "mean_absolute_difference_in_changes_between_members_as_percent_of_their_mean_size": 35.8}}}, {"quantity": "the electron barrier at the top electrode, with the polarisation pointing away from it, with HSE06's band edges, in eV", "methods_and_checks": ["Each is a shorted, periodic stack at 0 K, relaxed in r²SCAN+rVV10 in VASP from one domain, with interfaces that the learned potential PET-MAD proposed. The other methods are single points on that structure. The electrodes are strained onto the film, by amounts and in cells that can differ between members. An alloy is one ordered arrangement. A stack with an electrode of pure Fe, Co or Ni has collinear spin, and any other has no spin, even if it's magnetic. A barrier is the distance from the Fermi level to the film's band edge, extrapolated to its outermost cations along the straight line of the electrostatic potential at its middle's atoms, whose slope is the field. In a polar (001) fluorite that line is fitted with a tail from each face, which falls to 31% a plane, so its field is the one that the middle would have without the faces' distortions. The values with HSE06's edges are r²SCAN+rVV10's, moved by HSE06's shift of the edge in the film's bulk, so for one bulk their changes are r²SCAN+rVV10's own. These ideal interfaces miss our marks against measured ones, which are rough, oxidised and full of defects. Our 52 barriers with HSE06's edges are a mean of 0.6 eV (28%) off, counting three that we couldn't calculate as wholly wrong, and their changes between electrodes 0.47 eV (94%), with 71% of signs right. In GaN the Fermi level always came out too near the valence band, by up to 1.2 eV. In our own tests, HSE06 in the whole stack differed from its edges alone by a mean of 0.15 eV, and by up to 0.7 (25%). An electrode twice as thick moved two stacks' barriers by up to 0.07 eV (3%), and Quantum ESPRESSO matched VASP's PBEsol barriers to a mean of 0.01 eV (under 1%). Faces of nearly the same energy can have very different barriers, and the search can miss a lower one. Between HfO₂, Hf₀.₅Zr₀.₅O₂ and ZrO₂ on one electrode, beyond the usual shift between those films, 30% of the barriers differed by over 0.25 eV (14% of their mean), and the worst by 2.5 eV, which can reverse the change on switching. So such a difference may come from the face that was found, and not from the film or electrode."], "members": [{"member": "AlN", "note": "Its cell has 58 Å², with an electrode strained by up to 3%. It has doubts on a distorted electrode.", "HSE06's edges on r²SCAN+rVV10's line-up": 2.35}, {"member": "Al₀.₆₇Sc₀.₃₃N", "note": "Its cell has 28 Å², with an electrode strained by up to 1%. It has doubts on a distorted electrode and its thinness.", "HSE06's edges on r²SCAN+rVV10's line-up": 1.26}]}, {"quantity": "the electron barrier at the top electrode, with the polarisation pointing away from it, in eV", "methods_and_checks": ["Each is a shorted, periodic stack at 0 K, relaxed in r²SCAN+rVV10 in VASP from one domain, with interfaces that the learned potential PET-MAD proposed. The other methods are single points on that structure. The electrodes are strained onto the film, by amounts and in cells that can differ between members. An alloy is one ordered arrangement. A stack with an electrode of pure Fe, Co or Ni has collinear spin, and any other has no spin, even if it's magnetic. A barrier is the distance from the Fermi level to the film's band edge, extrapolated to its outermost cations along the straight line of the electrostatic potential at its middle's atoms, whose slope is the field. In a polar (001) fluorite that line is fitted with a tail from each face, which falls to 31% a plane, so its field is the one that the middle would have without the faces' distortions. These ideal interfaces miss our marks against measured ones, which are rough, oxidised and full of defects. Our 52 barriers with HSE06's edges are a mean of 0.6 eV (28%) off, counting three that we couldn't calculate as wholly wrong, and their changes between electrodes 0.47 eV (94%), with 71% of signs right. In GaN the Fermi level always came out too near the valence band, by up to 1.2 eV. In our own tests, HSE06 in the whole stack differed from its edges alone by a mean of 0.15 eV, and by up to 0.7 (25%). An electrode twice as thick moved two stacks' barriers by up to 0.07 eV (3%), and Quantum ESPRESSO matched VASP's PBEsol barriers to a mean of 0.01 eV (under 1%). Faces of nearly the same energy can have very different barriers, and the search can miss a lower one. Between HfO₂, Hf₀.₅Zr₀.₅O₂ and ZrO₂ on one electrode, beyond the usual shift between those films, 30% of the barriers differed by over 0.25 eV (14% of their mean), and the worst by 2.5 eV, which can reverse the change on switching. So such a difference may come from the face that was found, and not from the film or electrode."], "members": [{"member": "AlN", "note": "Its cell has 58 Å², with an electrode strained by up to 3%. It has doubts on a distorted electrode.", "r²SCAN+rVV10": 2.26, "PBEsol": 1.83, "LDA": 1.91, "RPBE": 1.92, "TASK": 3.0}, {"member": "Al₀.₆₇Sc₀.₃₃N", "note": "Its cell has 28 Å², with an electrode strained by up to 1%. It has doubts on a distorted electrode and its thinness.", "r²SCAN+rVV10": 0.92, "PBEsol": 0.69, "LDA": 0.64, "RPBE": 0.8, "TASK": 1.24}], "agreement": {"margin": 0.05, "all methods": {"on_each_member's_sign": {"agree": 2, "disagree": 0}, "on_each_pair's_order": {"agree": 1, "disagree": 0}}, "PBEsol against r²SCAN+rVV10": {"on_each_member's_sign": {"agree": 2, "disagree": 0}, "on_each_pair's_order": {"agree": 1, "disagree": 0}, "mean_difference": -0.33, "mean_absolute_difference_as_percent_of_the_mean_size": 20.8, "mean_absolute_difference_in_changes_between_members_as_percent_of_their_mean_size": 14.9}, "LDA against r²SCAN+rVV10": {"on_each_member's_sign": {"agree": 2, "disagree": 0}, "on_each_pair's_order": {"agree": 1, "disagree": 0}, "mean_difference": -0.315, "mean_absolute_difference_as_percent_of_the_mean_size": 19.8, "mean_absolute_difference_in_changes_between_members_as_percent_of_their_mean_size": 5.2}, "RPBE against r²SCAN+rVV10": {"on_each_member's_sign": {"agree": 2, "disagree": 0}, "on_each_pair's_order": {"agree": 1, "disagree": 0}, "mean_difference": -0.23, "mean_absolute_difference_as_percent_of_the_mean_size": 14.5, "mean_absolute_difference_in_changes_between_members_as_percent_of_their_mean_size": 16.4}, "TASK against r²SCAN+rVV10": {"on_each_member's_sign": {"agree": 2, "disagree": 0}, "on_each_pair's_order": {"agree": 1, "disagree": 0}, "mean_difference": 0.53, "mean_absolute_difference_as_percent_of_the_mean_size": 33.3, "mean_absolute_difference_in_changes_between_members_as_percent_of_their_mean_size": 31.3}}}, {"quantity": "the upward polarisation in the film's middle, as a share of the bulk's at the same strain, after relaxing from the upward state", "methods_and_checks": ["Each is a shorted, periodic stack at 0 K, relaxed in r²SCAN+rVV10 in VASP from one domain, with interfaces that the learned potential PET-MAD proposed. The other methods are single points on that structure. The electrodes are strained onto the film, by amounts and in cells that can differ between members. An alloy is one ordered arrangement. A stack with an electrode of pure Fe, Co or Ni has collinear spin, and any other has no spin, even if it's magnetic. The barriers' changes on switching also miss our mark. Eight are a mean of 0.7 eV (130%) from measured ones, which is worse than guessing no change. SrRuO₃'s screening length on BaTiO₃ is 2.1 and 3.4 times two measured ones. An electrode twice as thick moved two stacks' changes by 0.05 eV (14 and 10%). Faces of nearly the same energy can have very different barriers, and the search can miss a lower one. Between HfO₂, Hf₀.₅Zr₀.₅O₂ and ZrO₂ on one electrode, beyond the usual shift between those films, 30% of the barriers differed by over 0.25 eV (14% of their mean), and the worst by 2.5 eV, which can reverse the change on switching. So such a difference may come from the face that was found, and not from the film or electrode."], "members": [{"member": "AlN", "note": "Its cell has 58 Å², with an electrode strained by up to 3%. It has doubts on a distorted electrode.", "r²SCAN+rVV10": 1.0}, {"member": "Al₀.₆₇Sc₀.₃₃N", "note": "Its cell has 28 Å², with an electrode strained by up to 1%. It has doubts on a distorted electrode and its thinness.", "r²SCAN+rVV10": 1.01}]}, {"quantity": "the top electrode's electron barrier with the polarisation pointing away from it, less that with it pointing towards it, in eV", "methods_and_checks": ["Each is a shorted, periodic stack at 0 K, relaxed in r²SCAN+rVV10 in VASP from one domain, with interfaces that the learned potential PET-MAD proposed. The other methods are single points on that structure. The electrodes are strained onto the film, by amounts and in cells that can differ between members. An alloy is one ordered arrangement. A stack with an electrode of pure Fe, Co or Ni has collinear spin, and any other has no spin, even if it's magnetic. A barrier is the distance from the Fermi level to the film's band edge, extrapolated to its outermost cations along the straight line of the electrostatic potential at its middle's atoms, whose slope is the field. In a polar (001) fluorite that line is fitted with a tail from each face, which falls to 31% a plane, so its field is the one that the middle would have without the faces' distortions. A cubic electrode on a perovskite starts from one registry in both polarities, and otherwise each polarity has its own lowest interfaces. A change in their bonding can outweigh the imperfect screening, and reverse the sign. The barriers' changes on switching also miss our mark. Eight are a mean of 0.7 eV (130%) from measured ones, which is worse than guessing no change. SrRuO₃'s screening length on BaTiO₃ is 2.1 and 3.4 times two measured ones. An electrode twice as thick moved two stacks' changes by 0.05 eV (14 and 10%). Faces of nearly the same energy can have very different barriers, and the search can miss a lower one. Between HfO₂, Hf₀.₅Zr₀.₅O₂ and ZrO₂ on one electrode, beyond the usual shift between those films, 30% of the barriers differed by over 0.25 eV (14% of their mean), and the worst by 2.5 eV, which can reverse the change on switching. So such a difference may come from the face that was found, and not from the film or electrode."], "members": [{"member": "AlN", "note": "Its cell has 58 Å², with an electrode strained by up to 3%. It has doubts on a distorted electrode.", "r²SCAN+rVV10": -0.1, "PBEsol": -0.08, "LDA": -0.07, "RPBE": -0.09, "TASK": -0.15}, {"member": "Al₀.₆₇Sc₀.₃₃N", "note": "Its cell has 28 Å², with an electrode strained by up to 1%. It has doubts on a distorted electrode and its thinness.", "r²SCAN+rVV10": -0.2, "PBEsol": -0.17, "LDA": -0.15, "RPBE": -0.18, "TASK": -0.24}], "agreement": {"margin": 0.05, "all methods": {"on_each_member's_sign": {"agree": 2, "disagree": 0}, "on_each_pair's_order": {"agree": 1, "disagree": 0}}, "PBEsol against r²SCAN+rVV10": {"on_each_member's_sign": {"agree": 2, "disagree": 0}, "on_each_pair's_order": {"agree": 1, "disagree": 0}, "mean_difference": 0.025, "mean_absolute_difference_as_percent_of_the_mean_size": 16.7, "mean_absolute_difference_in_changes_between_members_as_percent_of_their_mean_size": 10.0}, "LDA against r²SCAN+rVV10": {"on_each_member's_sign": {"agree": 2, "disagree": 0}, "on_each_pair's_order": {"agree": 1, "disagree": 0}, "mean_difference": 0.04, "mean_absolute_difference_as_percent_of_the_mean_size": 26.7, "mean_absolute_difference_in_changes_between_members_as_percent_of_their_mean_size": 20.0}, "RPBE against r²SCAN+rVV10": {"on_each_member's_sign": {"agree": 2, "disagree": 0}, "on_each_pair's_order": {"agree": 1, "disagree": 0}, "mean_difference": 0.015, "mean_absolute_difference_as_percent_of_the_mean_size": 10.0, "mean_absolute_difference_in_changes_between_members_as_percent_of_their_mean_size": 10.0}, "TASK against r²SCAN+rVV10": {"on_each_member's_sign": {"agree": 2, "disagree": 0}, "on_each_pair's_order": {"agree": 1, "disagree": 0}, "mean_difference": -0.045, "mean_absolute_difference_as_percent_of_the_mean_size": 30.0, "mean_absolute_difference_in_changes_between_members_as_percent_of_their_mean_size": 10.0}}}, {"quantity": "the top electrode's effective screening length, in Å", "methods_and_checks": ["Each is a shorted, periodic stack at 0 K, relaxed in r²SCAN+rVV10 in VASP from one domain, with interfaces that the learned potential PET-MAD proposed. The other methods are single points on that structure. The electrodes are strained onto the film, by amounts and in cells that can differ between members. An alloy is one ordered arrangement. A stack with an electrode of pure Fe, Co or Ni has collinear spin, and any other has no spin, even if it's magnetic. A barrier is the distance from the Fermi level to the film's band edge, extrapolated to its outermost cations along the straight line of the electrostatic potential at its middle's atoms, whose slope is the field. In a polar (001) fluorite that line is fitted with a tail from each face, which falls to 31% a plane, so its field is the one that the middle would have without the faces' distortions. The effective screening length is ε₀ times the barrier's change on switching, over the displacement field's. A cubic electrode on a perovskite starts from one registry in both polarities, and otherwise each polarity has its own lowest interfaces. A change in their bonding can outweigh the imperfect screening, and reverse the sign. The barriers' changes on switching also miss our mark. Eight are a mean of 0.7 eV (130%) from measured ones, which is worse than guessing no change. SrRuO₃'s screening length on BaTiO₃ is 2.1 and 3.4 times two measured ones. An electrode twice as thick moved two stacks' changes by 0.05 eV (14 and 10%). Faces of nearly the same energy can have very different barriers, and the search can miss a lower one. Between HfO₂, Hf₀.₅Zr₀.₅O₂ and ZrO₂ on one electrode, beyond the usual shift between those films, 30% of the barriers differed by over 0.25 eV (14% of their mean), and the worst by 2.5 eV, which can reverse the change on switching. So such a difference may come from the face that was found, and not from the film or electrode."], "members": [{"member": "AlN", "note": "Its cell has 58 Å², with an electrode strained by up to 3%. It has doubts on a distorted electrode.", "r²SCAN+rVV10": -0.003}, {"member": "Al₀.₆₇Sc₀.₃₃N", "note": "Its cell has 28 Å², with an electrode strained by up to 1%. It has doubts on a distorted electrode and its thinness.", "r²SCAN+rVV10": -0.008}]}, {"quantity": "the field along the polarisation, in MV/cm", "methods_and_checks": ["Each is a shorted, periodic stack at 0 K, relaxed in r²SCAN+rVV10 in VASP from one domain, with interfaces that the learned potential PET-MAD proposed. The other methods are single points on that structure. The electrodes are strained onto the film, by amounts and in cells that can differ between members. An alloy is one ordered arrangement. A stack with an electrode of pure Fe, Co or Ni has collinear spin, and any other has no spin, even if it's magnetic. A barrier is the distance from the Fermi level to the film's band edge, extrapolated to its outermost cations along the straight line of the electrostatic potential at its middle's atoms, whose slope is the field. In a polar (001) fluorite that line is fitted with a tail from each face, which falls to 31% a plane, so its field is the one that the middle would have without the faces' distortions. A cubic electrode on a perovskite starts from one registry in both polarities, and otherwise each polarity has its own lowest interfaces. A change in their bonding can outweigh the imperfect screening, and reverse the sign. The barriers' changes on switching also miss our mark. Eight are a mean of 0.7 eV (130%) from measured ones, which is worse than guessing no change. SrRuO₃'s screening length on BaTiO₃ is 2.1 and 3.4 times two measured ones. An electrode twice as thick moved two stacks' changes by 0.05 eV (14 and 10%). Faces of nearly the same energy can have very different barriers, and the search can miss a lower one. Between HfO₂, Hf₀.₅Zr₀.₅O₂ and ZrO₂ on one electrode, beyond the usual shift between those films, 30% of the barriers differed by over 0.25 eV (14% of their mean), and the worst by 2.5 eV, which can reverse the change on switching. So such a difference may come from the face that was found, and not from the film or electrode."], "members": [{"member": "AlN", "note": "Its cell has 58 Å², with an electrode strained by up to 3%. It has doubts on a distorted electrode.", "r²SCAN+rVV10": 0.81, "PBEsol": 0.65, "LDA": 0.59, "RPBE": 0.71, "TASK": 1.2}, {"member": "Al₀.₆₇Sc₀.₃₃N", "note": "Its cell has 28 Å², with an electrode strained by up to 1%. It has doubts on a distorted electrode and its thinness.", "r²SCAN+rVV10": 1.63, "PBEsol": 1.36, "LDA": 1.24, "RPBE": 1.45, "TASK": 1.93}], "agreement": {"margin": 0.3, "all methods": {"on_each_member's_sign": {"agree": 2, "disagree": 0}, "on_each_pair's_order": {"agree": 1, "disagree": 0}}, "PBEsol against r²SCAN+rVV10": {"on_each_member's_sign": {"agree": 2, "disagree": 0}, "on_each_pair's_order": {"agree": 1, "disagree": 0}, "mean_difference": -0.215, "mean_absolute_difference_as_percent_of_the_mean_size": 17.6, "mean_absolute_difference_in_changes_between_members_as_percent_of_their_mean_size": 13.4}, "LDA against r²SCAN+rVV10": {"on_each_member's_sign": {"agree": 2, "disagree": 0}, "on_each_pair's_order": {"agree": 1, "disagree": 0}, "mean_difference": -0.305, "mean_absolute_difference_as_percent_of_the_mean_size": 25.0, "mean_absolute_difference_in_changes_between_members_as_percent_of_their_mean_size": 20.7}, "RPBE against r²SCAN+rVV10": {"on_each_member's_sign": {"agree": 2, "disagree": 0}, "on_each_pair's_order": {"agree": 1, "disagree": 0}, "mean_difference": -0.14, "mean_absolute_difference_as_percent_of_the_mean_size": 11.5, "mean_absolute_difference_in_changes_between_members_as_percent_of_their_mean_size": 9.8}, "TASK against r²SCAN+rVV10": {"on_each_member's_sign": {"agree": 2, "disagree": 0}, "on_each_pair's_order": {"agree": 1, "disagree": 0}, "mean_difference": 0.345, "mean_absolute_difference_as_percent_of_the_mean_size": 28.3, "mean_absolute_difference_in_changes_between_members_as_percent_of_their_mean_size": 11.0}}}]}